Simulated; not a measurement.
{"formula": "ZrFe2Si2", "space_group": "I4/mmm", "property": "core-level shift in X-ray photoemission", "of": {"line": "Si 2p", "reference": "silicon, in space group 227"}, "method": {"name": "r²SCAN without spin–orbit coupling, with a core electron lifted to the Fermi level on one atom in a supercell of 80 atoms, and the valence electrons relaxed (ΔSCF). Our own script subtracts the reference crystal's result", "program": "VASP 6.6.1, with our DFT code and pydefect 0.10.1 for a charged supercell's images", "known_error": "Our only tests on magnets were ten lines of Fe, Co, Ni, NiO, Co₃Sn₂S₂, CuBi₂O₄ and VN (to which r²SCAN gives moments), of which divalent Cu's lay 1.5 eV below the measured one, and the others from 0.7 below to 0.4 above, while in ionic oxides without moments most lines were about 1 eV too high."}, "notes": ["The spins were started in the crystal's antiferromagnetic order. The reference, silicon, is calculated with no moments allowed, so any shift includes what the moments themselves do.", "The reference is counted from its valence band's top, so the shift is higher than it would be from its Fermi level, by up to its gap. The reference's hole is corrected for its periodic images, and that is subtracted with it.", "A positive shift is a higher binding energy than the reference's. The initial-state part is from the level's depth in the ground state, and the screening part is positive where the hole is screened less well than in the reference. Satellites, vibrations and surfaces are left out.", "The level's depth is from the crystal's own cell, and the screening part from two runs of the supercell with the same settings, with the hole and without. There the hole's atom is a species of its own, and the others may have softer PAW files.", "The reference was calculated at its measured structure.", "The remaining notes are on the crystal's structure and ground state.", "r²SCAN can give a metal moments that are too large, or that the real one lacks, and can choose the wrong order."], "caution": "The crystal's structure or ground state is in some doubt; see the notes after the results.", "values": {"binding_energy_from_the_fermi_level_eV": 98.68, "binding_energy_shift_eV": -0.11, "initial_state_part_eV": 0.12, "screening_part_eV": -0.22, "counted_from": "the Fermi level", "reference_counted_from": "the valence band's top"}, "structure": {"cell": {"a": 3.676, "c": 10.563}, "sites": [["Zr", "2a", 0, 0, 0], ["Fe", "4d", 0, 0.5, 0.25], ["Si", "4e", 0, 0, 0.3912]], "relaxed_in": "r²SCAN", "starting_structure": "a calculated one from the Materials Project"}, "ground_state": {"method": "r²SCAN", "program": "our DFT code", "energy_above_hull_meV_per_atom": 0, "magnetic_order": "antiferromagnetic"}, "notes_on_the_results": {"notes": ["The remaining notes are on the crystal's structure and ground state.", "The crystal's relaxation moved far from the starting structure."]}, "run_times": {"this_property": ["Our DFT code, r²SCAN DFPT permittivity and Born charges with their ground state (2 atoms, 9×9×9 k-mesh, 9×9×9 k-mesh for the density and further k-points of its own for the field's response): 3 s on 4 vCPUs (AMD EPYC).", "pydefect, image-charge correction: 2 s on 4 vCPUs (AMD EPYC).", "Its runs, timed or not, include those on its reference."]}}